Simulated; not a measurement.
{"formula": "C10H11Cl4CuN3", "space_group": "P-1", "property": "electric field gradients and quadrupole couplings", "method": {"name": "r²SCAN+rVV10", "program": "dft", "known_error": "In our tests on 74 crystals, none a known magnet or with a U, 83 quadrupole couplings lay typically 10% from the measured ones, but small ones can be far off, and in four salts with nearly degenerate d orbitals Fe's Mössbauer splittings were mostly 1.6 to 3 times too large."}, "notes": ["The gradients are for atoms at rest. Vzz is the tensor's principal value of largest size. A coupling is the size of eQVzz/h, for the isotope's tabulated quadrupole moment Q (Stone, IAEA, INDC(NDS)-0833, 2021). A site's number counts its element's sites in the structure's order.", "The gradients are those of the magnetic state, whose order, uneven filling of the orbitals or slight distortion can give a site a gradient or an asymmetry that the structure's symmetry forbids. Where it makes a site's atoms differ, the largest is given. An NQR line leaves out the hyperfine field of that order, which would split it.", "Our tests had no ²H, and no ¹⁴N in a molecule. Where water or a CH₃, NH₃ or NH₄ group turns, a measured coupling is an average, and can be far smaller.", "The remaining notes are on the crystal's structure and ground state.", "r²SCAN binds monovalent Cu in halides too weakly against divalent Cu and the metal, by 0.3 to 0.5 eV for each Cu atom in our tests against measurement. So it makes the real CuCl, CuBr and CuI unstable, and halides with less Cu too stable.", "Without a U, the gap in r²SCAN+rVV10 of a compound with moments on an open d shell can be several times too narrow.", "r²SCAN+rVV10 can choose the wrong magnetic order, or give one to a crystal that really has none."], "caution": "Some of these results are doubtful; see the notes after them.", "structure": {"cell": {"a": 7.236, "b": 8.887, "c": 11.811, "alpha": 109.39, "beta": 95.25, "gamma": 107.03}, "sites": [["Cu", "2i", 0.196, 0.0073, 0.2679], ["C", "2i", 0.0869, 0.5868, 0.7813], ["C", "2i", 0.1127, 0.7507, 0.8548], ["C", "2i", 0.135, 0.5558, 0.6657], ["C", "2i", 0.2108, 0.6881, 0.6278], ["C", "2i", 0.2351, 0.853, 0.7053], ["C", "2i", 0.3741, 0.5053, 0.1447], ["C", "2i", 0.3802, 0.6159, 0.0833], ["C", "2i", 0.4063, 0.1525, 0.7394], ["C", "2i", 0.4772, 0.5705, 0.2635], ["C", "2i", 0.4896, 0.7864, 0.1399], ["N", "2i", 0.1826, 0.878, 0.8149], ["N", "2i", 0.3016, 0.9863, 0.6687], ["N", "2i", 0.4152, 0.2626, 0.6825], ["H", "2i", 0.0284, 0.4834, 0.8117], ["H", "2i", 0.0781, 0.7884, 0.9451], ["H", "2i", 0.1144, 0.4271, 0.6056], ["H", "2i", 0.1835, 0.9963, 0.8677], ["H", "2i", 0.2554, 0.6683, 0.5405], ["H", "2i", 0.2793, 0.9528, 0.5743], ["H", "2i", 0.2908, 0.3711, 0.1015], ["H", "2i", 0.2966, 0.567, -0.01], ["H", "2i", 0.3445, 0.2205, 0.5918], ["H", "2i", 0.4768, 0.4957, 0.3197], ["H", "2i", 0.5108, 0.1268, 0.9061], ["Cl", "2i", 0.0544, 0.2122, 0.8731], ["Cl", "2i", 0.2055, 0.858, 0.3886], ["Cl", "2i", 0.2828, 0.2634, 0.4214], ["Cl", "2i", 0.3251, 0.1076, 0.1307]], "relaxed_in": "r²SCAN+rVV10", "starting_structure": "a measured one from the Crystallography Open Database"}, "values": {"sites": {"Cu": {"Vzz_1e21_V_per_m2": -11.3, "asymmetry": 0.07, "Vzz_axis": "at 75° to its shortest bond (to Cl)", "isotope": "63Cu", "quadrupole_coupling_size_MHz": 59.9, "highest_NQR_line_MHz": 30.0}, "C1": {"Vzz_1e21_V_per_m2": 2.86, "asymmetry": 0.2}, "C2": {"Vzz_1e21_V_per_m2": -3.94, "asymmetry": 0.59}, "C3": {"Vzz_1e21_V_per_m2": 4.42, "asymmetry": 0.09}, "C4": {"Vzz_1e21_V_per_m2": 2.39, "asymmetry": 0.55}, "C5": {"Vzz_1e21_V_per_m2": -2.57, "asymmetry": 0.21}, "C6": {"Vzz_1e21_V_per_m2": 2.94, "asymmetry": 0.3}, "C7": {"Vzz_1e21_V_per_m2": 4.28, "asymmetry": 0.03}, "C8": {"Vzz_1e21_V_per_m2": -2.48, "asymmetry": 0.27}, "C9": {"Vzz_1e21_V_per_m2": -3.69, "asymmetry": 0.64}, "C10": {"Vzz_1e21_V_per_m2": 2.29, "asymmetry": 0.65}, "N1": {"Vzz_1e21_V_per_m2": -3.44, "asymmetry": 0.72, "isotope": "14N", "quadrupole_coupling_size_MHz": 1.7, "highest_NQR_line_MHz": 1.58}, "N2": {"Vzz_1e21_V_per_m2": -8.17, "asymmetry": 0.53, "isotope": "14N", "quadrupole_coupling_size_MHz": 4.04, "highest_NQR_line_MHz": 3.57}, "N3": {"Vzz_1e21_V_per_m2": -3.34, "asymmetry": 0.83, "isotope": "14N", "quadrupole_coupling_size_MHz": 1.65, "highest_NQR_line_MHz": 1.58}, "H1": {"Vzz_1e21_V_per_m2": 2.78, "asymmetry": 0.06, "isotope": "2H", "quadrupole_coupling_size_MHz": 0.192, "highest_NQR_line_MHz": 0.147}, "H2": {"Vzz_1e21_V_per_m2": 2.6, "asymmetry": 0.08, "isotope": "2H", "quadrupole_coupling_size_MHz": 0.18, "highest_NQR_line_MHz": 0.138}, "H3": {"Vzz_1e21_V_per_m2": 2.75, "asymmetry": 0.02, "isotope": "2H", "quadrupole_coupling_size_MHz": 0.19, "highest_NQR_line_MHz": 0.143}, "H4": {"Vzz_1e21_V_per_m2": 2.94, "asymmetry": 0.17, "isotope": "2H", "quadrupole_coupling_size_MHz": 0.203, "highest_NQR_line_MHz": 0.161}, "H5": {"Vzz_1e21_V_per_m2": 2.84, "asymmetry": 0.08, "isotope": "2H", "quadrupole_coupling_size_MHz": 0.196, "highest_NQR_line_MHz": 0.151}, "H6": {"Vzz_1e21_V_per_m2": 2.57, "asymmetry": 0.29, "isotope": "2H", "quadrupole_coupling_size_MHz": 0.178, "highest_NQR_line_MHz": 0.146}, "H7": {"Vzz_1e21_V_per_m2": 2.81, "asymmetry": 0.04, "isotope": "2H", "quadrupole_coupling_size_MHz": 0.194, "highest_NQR_line_MHz": 0.148}, "H8": {"Vzz_1e21_V_per_m2": 2.83, "asymmetry": 0.03, "isotope": "2H", "quadrupole_coupling_size_MHz": 0.195, "highest_NQR_line_MHz": 0.148}, "H9": {"Vzz_1e21_V_per_m2": 2.73, "asymmetry": 0.18, "isotope": "2H", "quadrupole_coupling_size_MHz": 0.188, "highest_NQR_line_MHz": 0.15}, "H10": {"Vzz_1e21_V_per_m2": 2.69, "asymmetry": 0.07, "isotope": "2H", "quadrupole_coupling_size_MHz": 0.186, "highest_NQR_line_MHz": 0.143}, "H11": {"Vzz_1e21_V_per_m2": 2.78, "asymmetry": 0.1, "isotope": "2H", "quadrupole_coupling_size_MHz": 0.192, "highest_NQR_line_MHz": 0.149}, "Cl1": {"Vzz_1e21_V_per_m2": 11.9, "asymmetry": 0.45, "isotope": "35Cl", "quadrupole_coupling_size_MHz": 23.6, "highest_NQR_line_MHz": 12.2}, "Cl2": {"Vzz_1e21_V_per_m2": 12.1, "asymmetry": 0.14, "isotope": "35Cl", "quadrupole_coupling_size_MHz": 23.9, "highest_NQR_line_MHz": 12.0}, "Cl3": {"Vzz_1e21_V_per_m2": 11.9, "asymmetry": 0.18, "isotope": "35Cl", "quadrupole_coupling_size_MHz": 23.5, "highest_NQR_line_MHz": 11.8}, "Cl4": {"Vzz_1e21_V_per_m2": 14.0, "asymmetry": 0.29, "isotope": "35Cl", "quadrupole_coupling_size_MHz": 27.7, "highest_NQR_line_MHz": 14.0}}}, "ground_state": {"method": "r²SCAN+rVV10", "program": "dft", "energy_above_hull_meV_per_atom": 213, "magnetic_order": "antiferromagnetic", "kind_of_order_is_decided_in_this_method": false}, "notes_on_the_results": {"notes": ["By Löwdin's projections, Cu's d orbitals hold 9.42 electrons, and dxy + dx²−y² − (dxz + dyz)/2 − dz² is −0.51, with z along the axis of Vzz. These counts move charge from anions to cations, so they compare only between sites with like neighbours, and to about 0.03 electron. A positive imbalance makes Vzz more positive, but uneven p orbitals, which aren't counted, often outweigh it.", "Where the asymmetry is near 1, Vzz's sign and axis say little.", "The remaining notes are on the crystal's structure and ground state.", "Its volume ends 6% smaller and its cell's a ends 7% shorter than in the measured structure from which it began. The calculation leaves out thermal and zero-point expansion.", "The magnetic order is undecided, since the lowest states are too close to rank with confidence.", "The gap depends on the order: in r²SCAN+rVV10 and on the same k-points, another state, with a net moment of 1.0 μB per formula unit, has a gap that is 0.08 eV narrower."]}, "run_times": {"this_property": ["r²SCAN+rVV10 single point with electric field gradients (58 atoms, 60 k-points, spin-polarised): 1.7 min on 16 vCPUs (AMD EPYC).", "r²SCAN+rVV10 single point (58 atoms, 60 k-points, spin-polarised): 4.6 min on 16 vCPUs (Intel Xeon).", "Together these used 1.7 vCPU-hours."]}}